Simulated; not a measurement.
{"formula": "Hf3Ni4Sb2As2", "space_group": "I-42m", "property": "band gap", "method": {"name": "HSE06, without phonons or spin–orbit coupling, but for the values that name the coupling", "program": "dft", "known_error": "In our tests on eight compounds of Cr, Fe, Co or Ni without moments, HSE06's gap was always wider than the measured one, by 0.5 to 2.3 eV, about as much as it lay above plain r²SCAN's."}, "notes": ["HSE06's band edges were sought on its k-mesh, at points where the ground state's bands lie at or near their edges, and where its own levels pointed to a narrower gap. So a place that symmetry doesn't fix is usually taken from those bands, and is only rough.", "The change that spin–orbit coupling makes to the gap is from HSE06 made self-consistent with it.", "Coordinates of k are in the reciprocal axes of the conventional cell."], "values": {"band_gap_eV": 0.64, "gap_type": "indirect", "valence_top_at": "Γ", "conduction_bottom_at": "zone-boundary point k = (0, 0, 1)", "least_direct_gap_eV": 1.31, "least_direct_gap_at": "near k = (0.07, 0, 0.44)", "band_gap_with_spin_orbit_eV": 0.64, "least_direct_gap_with_spin_orbit_eV": 1.24}, "structure": {"cell": {"a": 5.969, "c": 11.409}, "sites": [["Hf", "2a", 0, 0, 0], ["Hf", "4d", 0, 0.5, 0.25], ["Ni", "8i", 0.2431, 0.2431, 0.1229], ["Sb", "4e", 0, 0, 0.2647], ["As", "4c", 0, 0.5, 0]], "relaxed_in": "r²SCAN", "starting_structure": "a calculated one from the Open Quantum Materials Database"}, "ground_state": {"method": "r²SCAN", "program": "dft", "energy_above_hull_meV_per_atom": 49, "band_gap_eV": 0.52, "band_gap_with_spin_orbit_eV": 0.52, "magnetic_order": "none"}, "run_times": {"this_property": ["HSE06 single point with band energies, 2 runs (11 atoms): 12 s (16 k-points, bands at 1 k-point) and 46 s (75 k-points, bands at 10 k-points) on 16 vCPUs (AMD EPYC).", "HSE06+SOC single point with band energies (11 atoms, 16 k-points, bands at 1 k-point): 92 s on 16 vCPUs (AMD EPYC).", "Together these used 40 vCPU-minutes."]}}